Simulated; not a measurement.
{"formula": "YBi(AsO4)2", "space_group": "I-4m2", "property": "electronic permittivity and Born charges", "method": {"name": "HSE06 perturbation theory, with the ions held, on the structure from r²SCAN", "program": "dft", "known_error": "In our tests of HSE06 on 19 crystals without moments, the electronic permittivity was typically 2% from the measured one, and at worst 35% too low."}, "notes": ["The indices and the reflectance, at normal incidence, hold well below the gap and above the vibrations, and the polarisability is by Clausius and Mossotti's relation. A single permittivity is a mean over directions, and the single index and the reflectance follow from the mean electronic permittivity. The principal indices are listed lowest first, and the birefringence is their spread.", "Tensors have x along a and y in the plane of a and b, and a Born tensor is that of the atom at its site's listed position, with a row for each direction of the field. An element's sites are numbered in the structure's order.", "The structure's stability wasn't tested in HSE06.", "The values leave out spin–orbit coupling.", "The remaining notes are on the crystal's structure and ground state.", "With spin–orbit coupling a gap in r²SCAN is usually too narrow, so it needn't be nearer the real one than the gap without."], "values": {"electronic_permittivity": 3.7, "refractive_index": 1.92, "principal_refractive_indices": [1.884, 1.884, 1.998], "birefringence": 0.114, "reflectance_below_the_gap": 0.1, "electronic_polarisability_Å3_per_formula_unit": 18.5, "electronic_permittivity_tensor": [[3.55, 0, 0], [0, 3.55, 0], [0, 0, 3.99]], "born_charges_e": [{"site": "Y", "mean": 4.08, "tensor": [[4.08, 0, 0], [0, 4.08, 0], [0, 0, 4.09]]}, {"site": "Bi", "mean": 5.15, "tensor": [[4.94, 0, 0], [0, 4.94, 0], [0, 0, 5.57]]}, {"site": "As1", "mean": 3.95, "tensor": [[3.64, 0, 0], [0, 3.64, 0], [0, 0, 4.56]]}, {"site": "As2", "mean": 3.57, "tensor": [[2.95, 0, 0], [0, 2.95, 0], [0, 0, 4.8]]}, {"site": "O1", "mean": -2.15, "tensor": [[-3.23, 0, -0.84], [0, -1.05, 0], [-0.49, 0, -2.15]]}, {"site": "O2", "mean": -2.04, "tensor": [[-2.54, 0, -0.15], [0, -0.98, 0], [-0.32, 0, -2.6]]}]}, "structure": {"cell": {"a": 7.176, "c": 6.371}, "sites": [["Y", "2a", 0, 0, 0], ["Bi", "2c", 0, 0.5, 0.25], ["As", "2b", 0, 0, 0.5], ["As", "2d", 0, 0.5, 0.75], ["O", "8i", 0.1764, 0, 0.676], ["O", "8i", 0.3171, 0, 0.0825]], "relaxed_in": "r²SCAN", "starting_structure": "a calculated one, made by putting other elements into a structure from the Materials Project or the Crystallography Open Database and relaxing it with the learned potential PET-OMat"}, "ground_state": {"method": "r²SCAN", "program": "dft", "energy_above_hull_meV_per_atom": 13, "magnetic_order": "none"}, "notes_on_the_results": {"notes": ["The remaining notes are on the crystal's structure and ground state.", "Without spin–orbit coupling, a wide gap in r²SCAN of an oxide of Bi is typically within about 10% of the measured edge of absorption."]}, "run_times": {"this_property": ["HSE06 single point (12 atoms, 3×3×3 k-mesh): 9 s on 16 vCPUs (AMD EPYC).", "HSE06 DFPT permittivity and Born charges with their ground state (12 atoms, 3×3×3 k-mesh, further k-points of its own for the field's response): 51 s on 16 vCPUs (AMD EPYC).", "Together these used 16 vCPU-minutes."]}}